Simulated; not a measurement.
{"fragment": "SiI3CH3", "formula": "SiCH3I3", "face": "PtSi(011)", "about": "Part of a network of reactions for the thermal atomic layer deposition of PtSi on itself. The slab was cut from the crystal at rev-vdW-DF2's lattice (a = 5.657, b = 3.626, c = 5.967 Å), and is 8.2 Å thick, with its lowest 50% of atoms held and Si outermost. In rev-vdW-DF2 it had the lowest surface energy of 37 endings of 9 low-index faces that aren't polar, each in its smallest cell, at chemical potentials midway between those of the film's equilibria with its two neighbouring solids. In rev-vdW-DF2's tests of this slab with Cl, CO and an adatom, a finer k-mesh than the energies' moved an energy of adsorption by up to 0.02 eV (1.4%), and more held layers by 0.11 eV (9.7%), where the percentages are of those energies' mean size.", "method": "Plane-wave PAW DFT. rev-vdW-DF2 made the structures and vibrations, from starts that learned potentials proposed, and r²SCAN+rVV10, optB88-vdW and RPBE are single points on those structures. optB88-vdW is close kin to rev-vdW-DF2, so their agreement shows little, and RPBE has no dispersion, so it binds large fragments too weakly. A star marks what is adsorbed. Each fragment is alone in its cell on a clean face, where a film that grows is crowded and rough. Energies are electronic, with no zero-point energy unless they say so. The slab is Pt48Si48, with its lowest 48 atoms held, in a cell of 1.58 nm² by 27.5 Å, with a dipole correction. Its k-mesh is 2×2 shifted for structures and 2×2 shifted for energies, which are extrapolated from a Gaussian smearing of 0.2 eV. Each energy had a search for lower electronic states. rev-vdW-DF2's also tested for a magnet, and the other methods have spin only where it found one. Free molecules and solids were relaxed in rev-vdW-DF2 too, in cells and meshes of their own, and each method has one cutoff for them and the slab. Atoms count as bonded within 1.22 times the sum of their covalent radii plus 0.1 Å, and hollows of different stacking aren't told apart. Wavenumbers are with the slab held still, so by the reduced mass the stretch of a bond to one of its atoms is too low, by up to about half where that atom is much the lighter.", "search": "The learned potential PET-MAD relaxed 112 starts, which were made by bringing the free molecule down onto the face, so a form that lies behind a barrier isn't among them. It then tried 96 changes to the lowest. Another learned potential relaxed 144 more starts. DFT relaxed 5 of the proposed structures.", "known_errors": ["Against 9 binding energies of H, O and small molecules on Ru, Rh and Ir, derived from measurements, the mean absolute error was 0.33 eV (29% of the mean size) in rev-vdW-DF2, 0.49 (43%) in r²SCAN+rVV10, 0.33 (29%) in optB88-vdW and 0.29 (25%) in RPBE. In rev-vdW-DF2, all of them were too strong. RPBE's error is mostly that of NH₃ and two alkanes, which it binds too weakly or not at all. In rev-vdW-DF2, 7 differences between them of over 0.2 eV (0.61 on average) were 25% off, and 100% had the right sign. So rev-vdW-DF2 missed our pass mark (0.2 eV and 25%, with differences under 50% off and 85% right in sign). Trends between faces are barely tested. No measured case had a halogen, a precursor or a large ligand, or was on Mo or a compound.", "A random 75 early fragments were searched again, about three times as hard and from another seed. In rev-vdW-DF2 that found a state over 0.1 eV lower (3% of a mean formation energy) in 6 of them, by at most 0.8 eV. The larger ones among them had had about 50 to 65 starts on PET-MAD, where later ones have 112."], "adsorption_energy_eV": {"reaction": "SiI3CH3(g) → SiI3CH3*", "rev-vdW-DF2": -0.69, "r²SCAN+rVV10": -0.76, "optB88-vdW": -0.83, "RPBE": 0.33, "range": "1.16 eV, 178% of their mean size (0.14 eV without RPBE)", "signs": "differ, but only by RPBE's"}, "formation_energy_eV": {"reaction": "CH4(g) + SiH4(g) + 3 HI(g) → SiI3CH3* + 4 H2(g)", "rev-vdW-DF2": -2.64, "r²SCAN+rVV10": -2.79, "optB88-vdW": -2.84, "RPBE": -1.26, "range": "1.58 eV, 66% of their mean size (0.20 eV without RPBE)", "signs": "agree"}, "desorption": {"about": "Whole, by detailed balance with an ideal gas, assuming that every collision sticks with no barrier, on 15 sites a nm². It may react sooner. The adsorbate's atoms vibrate harmonically on a rigid slab, with imaginary modes and those under 50 cm⁻¹ raised to that, which understates the entropy of what is loosely bound.", "°C": [200, 300, 400], "rev-vdW-DF2_zero_point_change_on_adsorbing_eV": 0.01, "free_energy_of_adsorption_at_10_Pa_eV": {"rev-vdW-DF2": [0.67, 0.94, 1.2], "r²SCAN+rVV10": [0.6, 0.87, 1.13], "optB88-vdW": [0.53, 0.8, 1.06]}, "log10_rate_constant_per_s": {"rev-vdW-DF2": [10.7, 11.8, 12.5], "r²SCAN+rVV10": [10.0, 11.2, 12.0], "optB88-vdW": [9.2, 10.5, 11.5], "range": [1.5, 1.3, 1.0]}, "unbound_at_this_structure_or_too_weakly_bound_for_a_rate_in": ["RPBE"]}, "in_rev-vdW-DF2": {"bonded": "no bond to the slab", "bonds_to_the_slab_Å": "none, and the nearest contact is 3.55 Å", "own_bonds_Å": {"C1–H2": 1.1, "C1–H3": 1.1, "C1–H4": 1.1, "C1–Si5": 1.86, "Si5–I6": 2.48, "Si5–I7": 2.47, "Si5–I8": 2.47}, "bader_charge_e": 0.03, "bader_charges_e": {"C1": -0.72, "H2": 0.04, "H3": 0.04, "H4": 0.04, "Si5": 1.98, "I6": -0.45, "I7": -0.45, "I8": -0.44}, "work_function_eV": {"clean": 5.07, "with_it": 4.52}, "largest_move_of_a_slab_atom_Å": 0.03, "wavenumbers_cm-1": "7 10 12 25 27 27 67 69 106 149 150 181 232 358 360 698 777 780 1229 1393 1394 2947 3038 3039", "poses_and_their_eV_above_it_on_the_structures_mesh": [["no bond to the slab", 0.0], ["no bond to the slab", 0.02]], "structure_Å": "C1 0.00 0.00 5.63; H2 -0.81 0.70 5.86; H3 0.94 0.37 6.08; H4 -0.24 -0.99 6.05; Si5 0.19 -0.14 3.78; I6 2.02 -1.73 3.25; I7 0.75 2.06 2.81; I8 -1.90 -0.94 2.74"}, "run_times": ["a search for a fragment's poses with the learned potential PET-MAD (104 atoms): 485 s on 16 vCPUs (Intel Xeon).", "relaxations with a learned potential, and not DFT (104 atoms): 22 s on one shared H100.", "rev-vdW-DF2 relaxation of a slab, 6 runs (96 to 104 atoms): 43 to 1,576 s each on 16 vCPUs (AMD EPYC, Intel Xeon).", "rev-vdW-DF2 single point on a slab, with a search for lower electronic states, 3 runs (96 to 104 atoms): 36 to 480 s each on 16 vCPUs (AMD EPYC, Intel Xeon).", "r²SCAN+rVV10 single point on a slab, with a search for lower electronic states, 2 runs (96 to 104 atoms): 139 to 426 s each on 16 vCPUs (AMD EPYC, Intel Xeon).", "optB88-vdW single point on a slab, with a search for lower electronic states, 2 runs (96 to 104 atoms): 39 to 64 s each on 16 vCPUs (AMD EPYC).", "RPBE single point on a slab, with a search for lower electronic states, 2 runs (96 to 104 atoms): 25 to 68 s each on 16 vCPUs (AMD EPYC, Intel Xeon).", "rev-vdW-DF2 force constants of an adsorbate by finite differences in the DFT code, 2 runs (104 atoms): 1,103 to 1,450 s each on 16 vCPUs (Intel Xeon)."]}